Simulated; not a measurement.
{"formula": "GaAlO3", "space_group": "Pna2_1", "property": "effective masses", "method": {"name": "r²SCAN without spin–orbit coupling or phonons, as the bare bands' conductivity masses, averaged over each edge's carriers at 300 K", "program": "The DFT code and BoltzTraP2 26.3.1", "known_error": "We have no test on bands as narrow as its holes', whose masses depend strongly on the functional, and whose real carriers often hop as small polarons, while in our tests the electrons' masses of 12 semiconductors were 8% off HSE06's."}, "notes": ["A carrier's mass is the harmonic mean over directions.", "The distance to the next band is the least at one k-point, among the states within 0.1 eV of the edge.", "The remaining notes are on the crystal's structure and ground state.", "The gap in r²SCAN is typically 20 to 30% too narrow, by our tests."], "values": {"electron_mass_mₑ": 0.36, "electron_masses_by_direction_mₑ": {"along b": 0.35, "along a": 0.35, "along c": 0.37}, "electron_density_of_states_mass_mₑ": 0.35, "effective_density_of_conduction_states_at_300_K_per_cm3": 5.2e+18, "conduction_bottom_at": "Γ", "distance_to_the_next_conduction_band_eV": 1.72, "hole_mass_mₑ": 9.1, "hole_masses_by_direction_mₑ": {"along c": 4.5, "along a": 15, "along b": 24}, "hole_density_of_states_mass_mₑ": 18, "effective_density_of_valence_states_at_300_K_per_cm3": 1.8e+21, "valence_top_at": "Γ", "distance_to_the_next_valence_band_eV": 0.0}, "structure": {"cell": {"a": 4.94, "b": 8.513, "c": 9.063}, "sites": [["Ga", "4a", 0.1811, 0.1495, 0], ["Ga", "4a", 0.1848, 0.8421, 0.1862], ["Al", "4a", 0.1787, 0.4659, 0.2016], ["Al", "4a", 0.1888, 0.1576, 0.4093], ["O", "4a", 0.0175, 0.6793, 0.0592], ["O", "4a", 0.0301, 0.3359, 0.0597], ["O", "4a", 0.0372, 0.0126, 0.5605], ["O", "4a", 0.1491, 0.8308, 0.8223], ["O", "4a", 0.1511, 0.5073, 0.7909], ["O", "4a", 0.1685, 0.155, 0.7954]], "relaxed_in": "r²SCAN", "starting_structure": "a calculated one from the Materials Project"}, "ground_state": {"method": "r²SCAN", "program": "dft", "energy_above_hull_meV_per_atom": 30, "magnetic_order": "none"}, "run_times": {"this_property": ["r²SCAN single point with band energies, 6 runs (40 atoms, 24 k-points): from 12 s (bands at 36 k-points) to 72 s (bands at 320 k-points) on 16 vCPUs (AMD EPYC), summing to 4.8 min.", "r²SCAN single point with band energies (40 atoms, 24 k-points, bands at 1 k-point): 18 s on 4 vCPUs (AMD EPYC).", "BoltzTraP2, band interpolation and Boltzmann transport (40 atoms, 9 bands, 466 irreducible k-points): 16 s on 4 vCPUs (AMD EPYC).", "Together these used 80 vCPU-minutes."]}}